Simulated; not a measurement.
{"material": "Co(0001) on K-ended KMgF₃(001) (cubic perovskite structure)", "family": "metal films on oxides and halides", "design": {"metal": "Co(0001)", "substrate": "KMgF3(001):K"}, "interface": "Co(0001) on K-ended KMgF₃(001) (cubic perovskite structure)", "metal_structure": "hcp", "model": "A clean film on a clean face, at 0 K. It is strained to a common cell with at least six of its atoms to a layer, and never to a smaller one or a multiple of that, even where the two lattices match, so it usually meets the face at many different sites. The work of adhesion is the work to part them, or twice the metal's surface energy if that is less. The contact angle follows from it by the Young–Dupré equation.", "method": "r²SCAN+rVV10 with PAW at 450 eV, in the DFT code. The learned potential PET-MAD searched for the face's reconstruction and the film's placing, and DFT relaxed the lowest that it found, with the ceramic's lower half held and the film's outer layers rigid. There is no dipole correction. Each material's crystal and surface energy, and an insulator's band edges, were calculated once beforehand, and aren't among this design's timed runs.", "check_against_measurements": {"summary": "The work of adhesion was compared with published wetting, mostly read at second hand (Harding 1970, Ogino 1973, Li 1992, Gladkikh 2015, and others). Nearly all is of liquid drops, whose works were divided by 0.78, the median ratio of the liquids' measured tensions to the calculated surface energies. On 46 pairs, changes were 0.73 J/m² off, against 0.84 for predicting none, but changes of substrate alone were no better than predicting none, and Fe, Co and Ni on silica came out about 1 J/m² too low. So the least change is supported only for a change of metal. A single contact angle, fitted to all pairs, does better, at 0.60. Pairs that reacted in the laboratory were left out, though some are allowed here, such as Ti on MgO. The angle was not scored, and the height and the barrier are unchecked. Three pairs that were found later, on Y₂O₃ and BaTiO₃, were missed by 0.4 to 0.6 J/m², and leave those figures nearly as they are. Only 16 of the listed crystals were compared, so the rest are unchecked, as are films of Sb, Bi and compounds.", "properties": {"work of adhesion": {"bar": "missed, with an error in a change of 0.73 J/m² where at most 0.45 was allowed, and 73% of signs right where 80% were needed", "least_change_taken_as_resolved": "0.8 J/m²"}}, "failed": {"a work of adhesion's change between two substrates": "an error in a change of 0.68 J/m², against a bar of 0.45 and 0.60 for predicting no change"}}, "warnings": ["This face's ending names its highest atoms, or an ionic crystal's highest cation, which needn't make up its whole outer plane.", "The pair was screened for reactions by a potential with no spin, which can miss this metal's."], "work_of_adhesion_J_per_m2": 0.32, "work_to_part_J_per_m2": 0.32, "work_to_part_before_sides_relax_J_per_m2": 0.34, "work_to_part_by_PET_MAD_J_per_m2": 0.22, "given_back_as_sides_relax_J_per_m2": {"film": 0.01, "ceramic": 0.01}, "contact_angle_degrees": 151, "metal_surface_energy_J_per_m2": 2.55, "ceramic_surface_energy_mean_of_both_faces_J_per_m2": 0.71, "in_the_top_angstrom_of_a_cell_of_the_bare_face": "1 F and 1 K", "area_angstrom2": 78.5, "film_principal_strains": [0.0168, -0.0216], "angle_as_laid_between_film_shortest_in_plane_bond_and_face_shortest_repeat_degrees": 12.5, "k_mesh": [3, 3, 1], "electron_barrier_with_HSE06_edges_eV": 5.42, "ceramic_HSE06_gap_on_its_mesh_eV": 9.72, "barrier_range_over_the_middle_atoms_eV": 0.15, "barrier_definition": "The bulk's HSE06 conduction edge, lined up on the electrostatic potential at the slab's middle atoms, less the slab's r²SCAN+rVV10 Fermi level. The range is the span of those atoms' line-ups. That span is between single sites of a thin, relaxed slab, and isn't the mean's error. In 173 test designs the innermost atoms alone moved the mean by at most about 0.25 eV.", "bulk_HSE06_and_r2SCAN_edges_seconds_on_16_CPUs": 21, "crystals": ["KMgF₃ is indexed in Pm-3m, with a = 3.962 Å, as DFT relaxed it. It started from the Crystallography Open Database's entry 9006966, which PET-MAD relaxed first."], "structure_relaxed_by_PET_MAD": {"cell_angstrom": [[3.962, 7.924, 0.0], [-7.924, 3.962, 0.0], [0.0, 0.0, 30.013]], "elements": ["K", "K", "K", "K", "K", "F", "F", "F", "F", "F", "Mg", "Mg", "Mg", "Mg", "Mg", "F", "F", "F", "F", "F", "F", "F", "F", "F", "F", "K", "K", "K", "K", "K", "F", "F", "F", "F", "F", "Mg", "Mg", "Mg", "Mg", "Mg", "F", "F", "F", "F", "F", "F", "F", "F", "F", "F", "K", "K", "K", "K", "K", "F", "F", "F", "F", "F", "Mg", "Mg", "Mg", "Mg", "Mg", "F", "F", "F", "F", "F", "F", "F", "F", "F", "F", "Co", "Co", "Co", "Co", "Co", "Co", "Co", "Co", "Co", "Co", "Co", "Co", "Co", "Co", "Co", "Co", "Co", "Co", "Co", "Co", "Co", "Co", "Co", "Co", "Co", "Co", "Co", "Co", "Co", "Co", "Co", "Co", "Co", "Co", "Co", "Co", "Co", "Co", "Co", "Co", "Co", "Co", "Co", "Co", "Co", "Co", "Co", "Co", "Co", "Co", "Co", "Co", "Co", "Co", "Co", "Co", "Co", "Co", "Co", "Co"], "positions_angstrom": [[-3.945, 3.957, 15.473], [-3.96, 7.93, 15.464], [-7.926, 3.973, 15.446], [0.009, 3.962, 15.435], [0.012, 7.913, 15.443], [-1.968, 1.987, 15.484], [-1.977, 5.939, 15.495], [-1.973, 9.906, 15.512], [-5.929, 5.949, 15.499], [1.985, 5.946, 15.486], [-1.976, 1.984, 13.523], [-1.979, 5.944, 13.529], [-1.975, 9.907, 13.538], [-5.933, 5.944, 13.531], [1.988, 5.944, 13.524], [-3.958, 1.98, 13.496], [-3.956, 5.944, 13.493], [-3.955, 9.907, 13.495], [0.008, 1.982, 13.484], [0.004, 5.943, 13.484], [-1.977, 3.963, 13.485], [-1.977, 7.926, 13.499], [-5.937, 3.962, 13.5], [1.988, 3.963, 13.489], [1.986, 7.925, 13.487], [-3.961, 3.96, 11.53], [-3.957, 7.924, 11.53], [0.005, -0.001, 11.529], [0.004, 3.96, 11.528], [0.002, 7.924, 11.528], [-1.983, 1.98, 11.512], [-1.982, 5.946, 11.514], [-1.979, 9.906, 11.518], [-5.938, 5.942, 11.515], [1.987, 5.944, 11.513], [-1.981, 1.981, 9.528], [-1.981, 5.943, 9.528], [-1.981, 9.905, 9.528], [-5.943, 5.943, 9.528], [1.981, 5.943, 9.528], [-3.962, 1.981, 9.528], [-3.962, 5.943, 9.528], [-3.962, 9.905, 9.528], [0.0, 1.981, 9.528], [0.0, 5.943, 9.528], [-1.981, 3.962, 9.528], [-1.981, 7.924, 9.528], [-5.943, 3.962, 9.528], [1.981, 3.962, 9.528], [1.981, 7.924, 9.528], [-3.962, 3.962, 7.5], [-3.962, 7.924, 7.5], [-7.924, 3.962, 7.5], [0.0, 3.962, 7.5], [0.0, 7.924, 7.5], [-1.981, 1.981, 7.549], [-1.981, 5.943, 7.549], [-1.981, 9.905, 7.549], [-5.943, 5.943, 7.549], [1.981, 5.943, 7.549], [-1.981, 1.981, 5.614], [-1.981, 5.943, 5.614], [-1.981, 9.905, 5.614], [-5.943, 5.943, 5.614], [1.981, 5.943, 5.614], [-3.962, 1.981, 5.5], [-3.962, 5.943, 5.5], [-3.962, 9.905, 5.5], [0.0, 1.981, 5.5], [0.0, 5.943, 5.5], [-1.981, 3.962, 5.5], [-1.981, 7.924, 5.5], [-5.943, 3.962, 5.5], [-5.943, 7.924, 5.5], [1.981, 7.924, 5.5], [-1.915, 9.947, 18.62], [-2.711, 12.323, 18.685], [-5.092, 12.854, 18.678], [-7.465, 13.385, 18.681], [-1.12, 14.175, 18.653], [-3.505, 14.7, 18.687], [-5.88, 15.234, 18.667], [-0.338, 11.801, 18.708], [0.454, 16.029, 18.707], [-1.924, 16.547, 18.668], [-4.297, 17.087, 18.688], [1.251, 13.645, 18.644], [-0.332, 18.399, 18.685], [-2.709, 18.931, 18.676], [-5.092, 19.462, 18.688], [-0.574, 10.392, 20.561], [-1.364, 12.786, 20.572], [-3.739, 13.302, 20.569], [-6.115, 13.841, 20.569], [0.225, 14.611, 20.551], [-2.146, 15.16, 20.558], [-4.53, 15.679, 20.562], [-6.898, 16.216, 20.558], [1.813, 16.488, 20.564], [-0.574, 17.005, 20.574], [-2.944, 17.532, 20.567], [-5.328, 18.064, 20.568], [-2.937, 10.921, 20.552], [-5.32, 11.461, 20.566], [-3.733, 19.905, 20.56], [-1.905, 9.954, 22.509], [-2.697, 12.331, 22.509], [-5.074, 12.859, 22.509], [-7.452, 13.387, 22.509], [-1.112, 14.18, 22.509], [-3.49, 14.708, 22.509], [-5.867, 15.236, 22.509], [-0.32, 11.803, 22.509], [0.472, 16.029, 22.509], [-1.905, 16.557, 22.509], [-4.282, 17.085, 22.509], [1.265, 13.652, 22.509], [-0.32, 18.406, 22.509], [-2.697, 18.934, 22.509], [-5.074, 19.463, 22.509], [-0.584, 10.394, 24.513], [-1.376, 12.771, 24.513], [-3.754, 13.299, 24.513], [-6.131, 13.828, 24.513], [0.208, 14.62, 24.513], [-2.169, 15.148, 24.513], [-4.546, 15.677, 24.513], [-6.924, 16.205, 24.513], [1.793, 16.469, 24.513], [-0.584, 16.997, 24.513], [-2.961, 17.526, 24.513], [-5.339, 18.054, 24.513], [-2.961, 10.922, 24.513], [-5.339, 11.45, 24.513], [-3.754, 19.903, 24.513]]}, "structure_relaxed_by_DFT": {"cell_angstrom": [[3.962, 7.924, 0.0], [-7.924, 3.962, 0.0], [0.0, 0.0, 30.013]], "elements": ["K", "K", "K", "K", "K", "F", "F", "F", "F", "F", "Mg", "Mg", "Mg", "Mg", "Mg", "F", "F", "F", "F", "F", "F", "F", "F", "F", "F", "K", "K", "K", "K", "K", "F", "F", "F", "F", "F", "Mg", "Mg", "Mg", "Mg", "Mg", "F", "F", "F", "F", "F", "F", "F", "F", "F", "F", "K", "K", "K", "K", "K", "F", "F", "F", "F", "F", "Mg", "Mg", "Mg", "Mg", "Mg", "F", "F", "F", "F", "F", "F", "F", "F", "F", "F", "Co", "Co", "Co", "Co", "Co", "Co", "Co", "Co", "Co", "Co", "Co", "Co", "Co", "Co", "Co", "Co", "Co", "Co", "Co", "Co", "Co", "Co", "Co", "Co", "Co", "Co", "Co", "Co", "Co", "Co", "Co", "Co", "Co", "Co", "Co", "Co", "Co", "Co", "Co", "Co", "Co", "Co", "Co", "Co", "Co", "Co", "Co", "Co", "Co", "Co", "Co", "Co", "Co", "Co", "Co", "Co", "Co", "Co", "Co", "Co"], "positions_angstrom": [[-3.966, 3.963, 15.363], [-3.968, 7.92, 15.366], [-7.929, 3.964, 15.361], [-0.002, 3.959, 15.359], [0.0, 7.92, 15.361], [-1.982, 1.982, 15.493], [-1.994, 5.933, 15.503], [-1.98, 9.907, 15.524], [-5.945, 5.95, 15.493], [1.975, 5.936, 15.493], [-1.984, 1.98, 13.51], [-1.986, 5.941, 13.514], [-1.983, 9.904, 13.523], [-5.945, 5.943, 13.508], [1.979, 5.941, 13.51], [-3.966, 1.979, 13.497], [-3.965, 5.942, 13.489], [-3.962, 9.905, 13.498], [-0.002, 1.979, 13.486], [-0.005, 5.942, 13.49], [-1.985, 3.961, 13.487], [-1.984, 7.924, 13.503], [-5.945, 3.96, 13.498], [1.98, 3.961, 13.483], [1.978, 7.923, 13.488], [-3.964, 3.96, 11.492], [-3.962, 7.924, 11.492], [-0.001, -0.002, 11.492], [-0.002, 3.962, 11.491], [-0.003, 7.924, 11.492], [-1.985, 1.98, 11.517], [-1.982, 5.946, 11.519], [-1.982, 9.904, 11.523], [-5.944, 5.939, 11.517], [1.982, 5.944, 11.518], [-1.981, 1.981, 9.528], [-1.981, 5.943, 9.528], [-1.981, 9.905, 9.528], [-5.943, 5.943, 9.528], [1.981, 5.943, 9.528], [-3.962, 1.981, 9.528], [-3.962, 5.943, 9.528], [-3.962, 9.905, 9.528], [0.0, 1.981, 9.528], [0.0, 5.943, 9.528], [-1.981, 3.962, 9.528], [-1.981, 7.924, 9.528], [-5.943, 3.962, 9.528], [1.981, 3.962, 9.528], [1.981, 7.924, 9.528], [-3.962, 3.962, 7.5], [-3.962, 7.924, 7.5], [-7.924, 3.962, 7.5], [0.0, 3.962, 7.5], [0.0, 7.924, 7.5], [-1.981, 1.981, 7.549], [-1.981, 5.943, 7.549], [-1.981, 9.905, 7.549], [-5.943, 5.943, 7.549], [1.981, 5.943, 7.549], [-1.981, 1.981, 5.614], [-1.981, 5.943, 5.614], [-1.981, 9.905, 5.614], [-5.943, 5.943, 5.614], [1.981, 5.943, 5.614], [-3.962, 1.981, 5.5], [-3.962, 5.943, 5.5], [-3.962, 9.905, 5.5], [0.0, 1.981, 5.5], [0.0, 5.943, 5.5], [-1.981, 3.962, 5.5], [-1.981, 7.924, 5.5], [-5.943, 3.962, 5.5], [-5.943, 7.924, 5.5], [1.981, 7.924, 5.5], [-1.906, 9.956, 18.52], [-2.698, 12.344, 18.611], [-5.08, 12.869, 18.606], [-7.448, 13.399, 18.607], [-1.123, 14.175, 18.57], [-3.49, 14.707, 18.615], [-5.868, 15.227, 18.593], [-0.325, 11.807, 18.635], [0.468, 16.036, 18.633], [-1.909, 16.57, 18.593], [-4.286, 17.093, 18.621], [1.276, 13.664, 18.559], [-0.327, 18.403, 18.61], [-2.695, 18.928, 18.599], [-5.08, 19.458, 18.617], [-0.562, 10.402, 20.525], [-1.347, 12.79, 20.537], [-3.726, 13.312, 20.539], [-6.105, 13.843, 20.534], [0.239, 14.626, 20.519], [-2.133, 15.161, 20.522], [-4.516, 15.689, 20.535], [-6.89, 16.223, 20.525], [1.824, 16.494, 20.525], [-0.556, 17.011, 20.541], [-2.933, 17.54, 20.534], [-5.315, 18.068, 20.533], [-2.925, 10.928, 20.512], [-5.307, 11.464, 20.532], [-3.721, 19.917, 20.531], [-1.906, 9.956, 22.587], [-2.698, 12.333, 22.587], [-5.076, 12.862, 22.587], [-7.453, 13.39, 22.587], [-1.113, 14.182, 22.587], [-3.491, 14.71, 22.587], [-5.868, 15.239, 22.587], [-0.321, 11.805, 22.587], [0.471, 16.031, 22.587], [-1.906, 16.56, 22.587], [-4.283, 17.088, 22.587], [1.264, 13.654, 22.587], [-0.321, 18.408, 22.587], [-2.698, 18.937, 22.587], [-5.076, 19.465, 22.587], [-0.585, 10.396, 24.591], [-1.378, 12.774, 24.591], [-3.755, 13.302, 24.591], [-6.132, 13.83, 24.591], [0.207, 14.622, 24.591], [-2.17, 15.151, 24.591], [-4.547, 15.679, 24.591], [-6.924, 16.207, 24.591], [1.792, 16.472, 24.591], [-0.585, 17.0, 24.591], [-2.962, 17.528, 24.591], [-5.34, 18.056, 24.591], [-2.962, 10.924, 24.591], [-5.34, 11.453, 24.591], [-3.755, 19.905, 24.591]]}, "run_times": ["search of a film's placings with PET-MAD (135 atoms): 86 s on 16 vCPUs (AMD EPYC).", "r²SCAN+rVV10 relaxation of a slab (135 atoms): 208 s on 60 vCPUs (AMD EPYC).", "r²SCAN+rVV10 relaxation of a slab, 4 runs (60 to 75 atoms): 32 to 485 s each on 16 vCPUs (AMD EPYC, Intel Xeon).", "r²SCAN+rVV10 levels of a slab (135 atoms): 143 s on 60 vCPUs (Intel Xeon)."]}